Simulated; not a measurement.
{"formula": "AlGeBr5", "space_group": "Cc", "property": "effective masses", "method": {"name": "r²SCAN+rVV10 without spin–orbit coupling or phonons, as the bare bands' conductivity masses, averaged over each edge's carriers at 300 K", "program": "The DFT code and BoltzTraP2 26.3.1", "known_error": "In our tests against HSE06 with spin–orbit coupling, r²SCAN's mean masses were 8% off for the electrons of 12 semiconductors and 13% off for the holes of nine, which were mostly too light."}, "notes": ["A carrier's mass is the harmonic mean over directions.", "The distance to the next band is the least at one k-point, among the states within 0.1 eV of the edge.", "Coordinates of k are in the reciprocal axes of the conventional cell.", "The remaining notes are on the crystal's structure and ground state.", "The gap of a halide in r²SCAN+rVV10 is typically 25 to 35% too narrow, by our tests."], "caution": "The crystal's structure or ground state is in some doubt; see the notes after the results.", "values": {"electron_mass_mₑ": 0.88, "electron_masses_by_direction_mₑ": {"along [10−1]": 0.35, "along b": 2.8, "at 7° from [101]": 4.2}, "electron_density_of_states_mass_mₑ": 2.3, "effective_density_of_conduction_states_at_300_K_per_cm3": 8.9e+19, "conduction_bottom_at": "near k = (0.2, 0, 0.22)", "distance_to_the_next_conduction_band_eV": 0.24, "hole_mass_mₑ": 1.0, "hole_masses_by_direction_mₑ": {"at 4° from [10−1]": 0.5, "at 11° from [101]": 1.1, "along b": 8.5}, "hole_density_of_states_mass_mₑ": 1.5, "effective_density_of_valence_states_at_300_K_per_cm3": 4.6e+19, "valence_top_at": "Γ", "distance_to_the_next_valence_band_eV": 0.4}, "structure": {"cell": {"a": 11.198, "b": 9.168, "c": 10.116, "beta": 116.74}, "sites": [["Al", "4a", 0, 0.1879, 0], ["Ge", "4a", 0.2522, 0.2087, 0.7304], ["Br", "4a", 0.0852, 0.3001, 0.5077], ["Br", "4a", 0.1273, 0.3124, 0.9101], ["Br", "4a", 0.1442, 0.0614, 0.2156], ["Br", "4a", 0.3382, 0.4479, 0.3204], ["Br", "4a", 0.4198, 0.1231, 0.5941]], "relaxed_in": "r²SCAN+rVV10", "starting_structure": "a calculated one from the Alexandria database"}, "ground_state": {"method": "r²SCAN+rVV10", "program": "dft", "energy_above_hull_meV_per_atom": 51, "magnetic_order": "none"}, "notes_on_the_results": {"notes": ["The remaining notes are on the crystal's structure and ground state.", "The crystal's relaxation moved far from the starting structure."]}, "run_times": {"this_property": ["r²SCAN+rVV10 single point with band energies, 6 runs (14 atoms, 30 k-points): from 8 s (bands at 12 k-points) to 48 s (bands at 320 k-points) on 16 vCPUs (Intel Xeon), summing to 3.2 min.", "r²SCAN+rVV10 single point with band energies (14 atoms, 30 k-points, bands at 1 k-point): 35 s on 4 vCPUs (Intel Xeon).", "BoltzTraP2, band interpolation and Boltzmann transport (14 atoms, 5 bands, 556 irreducible k-points): 26 s on 4 vCPUs (AMD EPYC).", "Together these used 55 vCPU-minutes."]}}